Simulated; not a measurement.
{"formula": "Sr2CuAu2", "space_group": "Immm", "property": "relaxed structure and formation energy", "method": {"name": "r²SCAN", "program": "dft", "known_error": "On alloys and other crystals with few anions or none in our tests, it missed measured formation enthalpies by 0.05 eV per atom and volumes by 1.5% on average. Its competing phases and elements may have used any of our builds. Put on one zero, their energies agreed within 0.13 meV per atom in nine of ten, but about one magnetic run in fifty ended in another state."}, "notes": ["A learned potential took the relaxation's first steps, and DFT finished it. No distortion of lower symmetry was looked for, except any that an order of spins or orbitals brings, so the crystal may be unstable against one.", "The values with spin–orbit coupling rest on a further run, with no atom moved. All the others leave it out.", "The hull is built from a list of measured and predicted phases of these elements, in the same method. Most of those were relaxed by a learned potential and then loosely by DFT, which in a few left the potential's cell as it was.", "In our tests the cohesive energies of 22 transition metals missed by 0.4 eV per atom on average, and a compound carries its elements' errors in proportion.", "The states at the Fermi level are averaged over about 0.1 eV.", "The formation energy is relative to fcc Sr (ferromagnetic in r²SCAN, unlike the real metal; the moments lower that metal by about 8 meV per Sr atom), fcc Cu and fcc Au.", "Our list of phases has no other structure of this formula, so none was compared."], "structure": {"cell": {"a": 4.309, "b": 6.373, "c": 9.239}, "sites": [["Sr", "4i", 0, 0, 0.3033], ["Cu", "2b", 0, 0.5, 0.5], ["Au", "4g", 0, 0.2442, 0]], "relaxed_in": "r²SCAN", "before_relaxation": {"source": "a calculated one from the Open Quantum Materials Database", "space_group": "Immm", "cell": {"a": 4.301, "b": 6.569, "c": 9.158}, "sites": [["Sr", "4i", 0, 0, 0.2961], ["Cu", "2b", 0, 0.5, 0.5], ["Au", "4g", 0, 0.2594, 0]]}}, "values": {"formation_energy_eV_per_atom": -0.544, "energy_above_hull_meV_per_atom": 113, "cohesive_energy_eV_per_atom": 3.41, "band_gap_eV": 0.0, "states_at_fermi_level_per_eV_per_atom": 0.46, "unenhanced_sommerfeld_coefficient_mJ_per_K2_per_mol_of_atoms": 1.07, "density_g_per_cm3": 8.28, "volume_Å3_per_atom": 25.37, "magnetic_order": "none", "formation_energy_with_spin_orbit_eV_per_atom": -0.548, "band_gap_with_spin_orbit_eV": 0.0, "states_at_fermi_level_with_spin_orbit_per_eV_per_atom": 0.46, "dimensions_of_bonding": 3, "is_polar": false, "nearest_neighbours_Å": {"Cu–Au": 2.66, "Sr–Au": 3.21}, "neighbours": {"Sr": "6 Au (2 at 3.21 and 4 at 3.26 Å), 4 Cu (2 at 3.53 and 2 at 3.67 Å) and 5 Sr (1 at 3.63 and 4 at 3.97 Å)", "Cu": "4 Au at 2.66 Å and 8 Sr (4 at 3.53 and 4 at 3.67 Å) [icosahedron]", "Au": "2 Cu at 2.66 Å (108° apart), 2 Au at 3.11 and 3.26 Å and 6 Sr (2 at 3.21 and 4 at 3.26 Å)"}, "lowest_mixture_of_other_formulas": [{"formula": "SrAu", "space_group": "P2_1/m", "share_of_atoms": 0.8, "formation_energy_eV_per_atom": -0.822, "structure_is_from": "the Materials Project"}, {"formula": "Cu", "share_of_atoms": 0.2}], "energy_above_that_mixture_meV_per_atom": 113}, "notes_on_the_results": {"notes": ["No lower state came from starting with parallel spins."]}, "run_times": {"relaxation_and_ground_state": ["The learned potential PET-MAD, first guess at the structure, which DFT may not use (5 atoms): 14 s on 4 vCPUs (AMD EPYC).", "r²SCAN single point, 5 runs (5 atoms): from 8 s (256 k-points, spin-polarised, light settings) to 19 s (768 k-points) on 4 vCPUs (Intel Xeon), summing to 71 s.", "r²SCAN relaxation (5 atoms, 288 k-points, 5 steps): 35 s on 4 vCPUs (Intel Xeon).", "r²SCAN relaxation (5 atoms, 768 k-points, 5 steps): 11 s on 16 vCPUs (Intel Xeon).", "r²SCAN single point with band energies (5 atoms, 360 k-points, bands at 286 k-points): 56 s on 4 vCPUs (Intel Xeon).", "r²SCAN single point with density of states (5 atoms, 256 k-points, 2,048-point k-mesh for the density of states): 29 s on 4 vCPUs (Intel Xeon).", "r²SCAN+SOC single point with density of states (5 atoms, 256 k-points, 2,048-point k-mesh for the density of states): 26 s on 16 vCPUs (Intel Xeon).", "Together these used 24 vCPU-minutes."]}}